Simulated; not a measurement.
{"series": "Core levels after adsorption of SiMe3Cl on amorphous Al₂O₃", "what_changes": "how the surface is ended", "about": "These values are gathered from the members' own records, and the series may have further members that aren't given here. A pair of members is compared in the methods that have both. The methods disagree on it if two put it in opposite orders, each by more than any stated margin, and it's otherwise too close to tell if one is within that margin. Signs are counted likewise. A percentage is null where the mean size is within the margin. Agreement between methods doesn't show that they're right.", "quantities": [{"quantity": "Si 2p3/2 binding energy from the clean face's vacuum level, in eV", "methods_and_checks": ["Plane-wave PAW DFT in VASP 6.6.1, as the difference of total energies with and without a core hole, corrected on a surface for the hole's periodic images. Each functional takes the same structure, which r²SCAN+rVV10 in our DFT code relaxed, mostly from a learned potential's proposal. Each element's binding energies are tied to one measured line, so the functionals' agreement on their size shows little, and it's their changes between members that test them. The runs have a frozen core, and on our test molecules r²SCAN's 2p shifts of Al, Si, P and S were on average 6 to 7% larger than all-electron PySCF's, by up to 0.6 eV, and some metals' were off by as large a share or more. A small shift whose initial- and final-state parts nearly cancel can be off by a larger one. A member with unlike atoms of an element gives the sort that its note names. Unless the quantity names an element, that atom can be of another element from one member to the next, as the one that binds comes first. Outside metals each face has its own zero, its vacuum level, so a change of binding energy between faces includes that of their potentials, and spectra wouldn't show it as it stands. Members can differ in their site and coverage, and their own records have the known errors."], "members": [{"member": "bare amorphous Al₂O₃", "note": "2p3/2 of Si in SiMe3Cl, bonded to 3 C and Cl; its sort is unchecked against measurements", "r²SCAN": 107.48, "HSE06": 107.54, "PBEsol": 107.38}, {"member": "amorphous Al₂O₃ with 7.2 F per nm²", "note": "2p3/2 of Si in SiMe3Cl, bonded to 3 C and Cl; its sort is unchecked against measurements", "r²SCAN": 107.64, "HSE06": 107.71, "PBEsol": 107.57}, {"member": "amorphous Al₂O₃ with 7.2 OH per nm²", "note": "2p3/2 of Si in SiMe3Cl (which has no bond to the surface), bonded to 3 C and Cl; its sort is unchecked against measurements", "r²SCAN": 106.12, "HSE06": 106.16, "PBEsol": 106.03}], "agreement": {"margin": 0.1, "all methods": {"on_each_member's_sign": {"agree": 3, "disagree": 0}, "on_each_pair's_order": {"agree": 3, "disagree": 0}}, "HSE06 against r²SCAN": {"on_each_member's_sign": {"agree": 3, "disagree": 0}, "on_each_pair's_order": {"agree": 3, "disagree": 0}, "mean_difference": 0.0567, "mean_absolute_difference_as_percent_of_the_mean_size": 0.1, "mean_absolute_difference_in_changes_between_members_as_percent_of_their_mean_size": 2.0}, "PBEsol against r²SCAN": {"on_each_member's_sign": {"agree": 3, "disagree": 0}, "on_each_pair's_order": {"agree": 3, "disagree": 0}, "mean_difference": -0.0867, "mean_absolute_difference_as_percent_of_the_mean_size": 0.1, "mean_absolute_difference_in_changes_between_members_as_percent_of_their_mean_size": 2.0}}}, {"quantity": "shift from free SiMe3Cl's Si bonded to 3 C and Cl, in eV", "methods_and_checks": ["Plane-wave PAW DFT in VASP 6.6.1, as the difference of total energies with and without a core hole, corrected on a surface for the hole's periodic images. Each functional takes the same structure, which r²SCAN+rVV10 in our DFT code relaxed, mostly from a learned potential's proposal. Each element's binding energies are tied to one measured line, so the functionals' agreement on their size shows little, and it's their changes between members that test them. The runs have a frozen core, and on our test molecules r²SCAN's 2p shifts of Al, Si, P and S were on average 6 to 7% larger than all-electron PySCF's, by up to 0.6 eV, and some metals' were off by as large a share or more. A small shift whose initial- and final-state parts nearly cancel can be off by a larger one. A member with unlike atoms of an element gives the sort that its note names. Unless the quantity names an element, that atom can be of another element from one member to the next, as the one that binds comes first. Outside metals each face has its own zero, its vacuum level, so a change of binding energy between faces includes that of their potentials, and spectra wouldn't show it as it stands. Members can differ in their site and coverage, and their own records have the known errors."], "members": [{"member": "bare amorphous Al₂O₃", "note": "2p3/2 of Si in SiMe3Cl, bonded to 3 C and Cl; counted from free SiMe3Cl's Si bonded to 3 C and Cl; its sort is unchecked against measurements", "r²SCAN": 0.56, "HSE06": 0.59, "PBEsol": 0.48}, {"member": "amorphous Al₂O₃ with 7.2 F per nm²", "note": "2p3/2 of Si in SiMe3Cl, bonded to 3 C and Cl; counted from free SiMe3Cl's Si bonded to 3 C and Cl; its sort is unchecked against measurements", "r²SCAN": 0.73, "HSE06": 0.76, "PBEsol": 0.67}, {"member": "amorphous Al₂O₃ with 7.2 OH per nm²", "note": "2p3/2 of Si in SiMe3Cl (which has no bond to the surface), bonded to 3 C and Cl; counted from free SiMe3Cl's Si bonded to 3 C and Cl; its sort is unchecked against measurements", "r²SCAN": -0.79, "HSE06": -0.79, "PBEsol": -0.86}], "agreement": {"margin": 0.1, "all methods": {"on_each_member's_sign": {"agree": 3, "disagree": 0}, "on_each_pair's_order": {"agree": 3, "disagree": 0}}, "HSE06 against r²SCAN": {"on_each_member's_sign": {"agree": 3, "disagree": 0}, "on_each_pair's_order": {"agree": 3, "disagree": 0}, "mean_difference": 0.02, "mean_absolute_difference_as_percent_of_the_mean_size": 2.9, "mean_absolute_difference_in_changes_between_members_as_percent_of_their_mean_size": 2.0}, "PBEsol against r²SCAN": {"on_each_member's_sign": {"agree": 3, "disagree": 0}, "on_each_pair's_order": {"agree": 3, "disagree": 0}, "mean_difference": -0.07, "mean_absolute_difference_as_percent_of_the_mean_size": 10.1, "mean_absolute_difference_in_changes_between_members_as_percent_of_their_mean_size": 1.3}}}, {"quantity": "Cl 2p3/2 binding energy from the clean face's vacuum level, in eV", "methods_and_checks": ["Plane-wave PAW DFT in VASP 6.6.1, as the difference of total energies with and without a core hole, corrected on a surface for the hole's periodic images. Each functional takes the same structure, which r²SCAN+rVV10 in our DFT code relaxed, mostly from a learned potential's proposal. Each element's binding energies are tied to one measured line, so the functionals' agreement on their size shows little, and it's their changes between members that test them. The runs have a frozen core, and on our test molecules r²SCAN's 2p shifts of Al, Si, P and S were on average 6 to 7% larger than all-electron PySCF's, by up to 0.6 eV, and some metals' were off by as large a share or more. A small shift whose initial- and final-state parts nearly cancel can be off by a larger one. A member with unlike atoms of an element gives the sort that its note names. Unless the quantity names an element, that atom can be of another element from one member to the next, as the one that binds comes first. Outside metals each face has its own zero, its vacuum level, so a change of binding energy between faces includes that of their potentials, and spectra wouldn't show it as it stands. Members can differ in their site and coverage, and their own records have the known errors."], "members": [{"member": "bare amorphous Al₂O₃", "note": "2p3/2 of Cl in SiMe3Cl, bonded to Si, and to Al of the surface; its sort is unchecked against measurements", "r²SCAN": 206.37, "HSE06": 206.36, "PBEsol": 206.27}, {"member": "amorphous Al₂O₃ with 7.2 F per nm²", "note": "2p3/2 of Cl in SiMe3Cl, bonded to Si, and to Al of the surface; its sort is unchecked against measurements", "r²SCAN": 206.5, "HSE06": 206.5, "PBEsol": 206.43}, {"member": "amorphous Al₂O₃ with 7.2 OH per nm²", "note": "2p3/2 of Cl in SiMe3Cl (which has no bond to the surface), bonded to Si; its sort is unchecked against measurements", "r²SCAN": 204.74, "HSE06": 204.71, "PBEsol": 204.68}], "agreement": {"margin": 0.1, "all methods": {"on_each_member's_sign": {"agree": 3, "disagree": 0}, "on_each_pair's_order": {"agree": 3, "disagree": 0}}, "HSE06 against r²SCAN": {"on_each_member's_sign": {"agree": 3, "disagree": 0}, "on_each_pair's_order": {"agree": 3, "disagree": 0}, "mean_difference": -0.0133, "mean_absolute_difference_as_percent_of_the_mean_size": 0.0, "mean_absolute_difference_in_changes_between_members_as_percent_of_their_mean_size": 1.7}, "PBEsol against r²SCAN": {"on_each_member's_sign": {"agree": 3, "disagree": 0}, "on_each_pair's_order": {"agree": 3, "disagree": 0}, "mean_difference": -0.0767, "mean_absolute_difference_as_percent_of_the_mean_size": 0.0, "mean_absolute_difference_in_changes_between_members_as_percent_of_their_mean_size": 2.3}}}, {"quantity": "shift from free SiMe3Cl's Cl bonded to Si, in eV", "methods_and_checks": ["Plane-wave PAW DFT in VASP 6.6.1, as the difference of total energies with and without a core hole, corrected on a surface for the hole's periodic images. Each functional takes the same structure, which r²SCAN+rVV10 in our DFT code relaxed, mostly from a learned potential's proposal. Each element's binding energies are tied to one measured line, so the functionals' agreement on their size shows little, and it's their changes between members that test them. The runs have a frozen core, and on our test molecules r²SCAN's 2p shifts of Al, Si, P and S were on average 6 to 7% larger than all-electron PySCF's, by up to 0.6 eV, and some metals' were off by as large a share or more. A small shift whose initial- and final-state parts nearly cancel can be off by a larger one. A member with unlike atoms of an element gives the sort that its note names. Unless the quantity names an element, that atom can be of another element from one member to the next, as the one that binds comes first. Outside metals each face has its own zero, its vacuum level, so a change of binding energy between faces includes that of their potentials, and spectra wouldn't show it as it stands. Members can differ in their site and coverage, and their own records have the known errors."], "members": [{"member": "bare amorphous Al₂O₃", "note": "2p3/2 of Cl in SiMe3Cl, bonded to Si, and to Al of the surface; counted from free SiMe3Cl's Cl bonded to Si; its sort is unchecked against measurements", "r²SCAN": 1.05, "HSE06": 1.06, "PBEsol": 0.95}, {"member": "amorphous Al₂O₃ with 7.2 F per nm²", "note": "2p3/2 of Cl in SiMe3Cl, bonded to Si, and to Al of the surface; counted from free SiMe3Cl's Cl bonded to Si; its sort is unchecked against measurements", "r²SCAN": 1.18, "HSE06": 1.2, "PBEsol": 1.1}, {"member": "amorphous Al₂O₃ with 7.2 OH per nm²", "note": "2p3/2 of Cl in SiMe3Cl (which has no bond to the surface), bonded to Si; counted from free SiMe3Cl's Cl bonded to Si; its sort is unchecked against measurements", "r²SCAN": -0.58, "HSE06": -0.59, "PBEsol": -0.65}], "agreement": {"margin": 0.1, "all methods": {"on_each_member's_sign": {"agree": 3, "disagree": 0}, "on_each_pair's_order": {"agree": 3, "disagree": 0}}, "HSE06 against r²SCAN": {"on_each_member's_sign": {"agree": 3, "disagree": 0}, "on_each_pair's_order": {"agree": 3, "disagree": 0}, "mean_difference": 0.00667, "mean_absolute_difference_as_percent_of_the_mean_size": 1.4, "mean_absolute_difference_in_changes_between_members_as_percent_of_their_mean_size": 1.7}, "PBEsol against r²SCAN": {"on_each_member's_sign": {"agree": 3, "disagree": 0}, "on_each_pair's_order": {"agree": 3, "disagree": 0}, "mean_difference": -0.0833, "mean_absolute_difference_as_percent_of_the_mean_size": 8.9, "mean_absolute_difference_in_changes_between_members_as_percent_of_their_mean_size": 1.7}}}, {"quantity": "C 1s binding energy from the clean face's vacuum level, in eV", "methods_and_checks": ["Plane-wave PAW DFT in VASP 6.6.1, as the difference of total energies with and without a core hole, corrected on a surface for the hole's periodic images. Each functional takes the same structure, which r²SCAN+rVV10 in our DFT code relaxed, mostly from a learned potential's proposal. Each element's binding energies are tied to one measured line, so the functionals' agreement on their size shows little, and it's their changes between members that test them. The runs have a frozen core, and on our test molecules r²SCAN's 2p shifts of Al, Si, P and S were on average 6 to 7% larger than all-electron PySCF's, by up to 0.6 eV, and some metals' were off by as large a share or more. A small shift whose initial- and final-state parts nearly cancel can be off by a larger one. A member with unlike atoms of an element gives the sort that its note names. Unless the quantity names an element, that atom can be of another element from one member to the next, as the one that binds comes first. Outside metals each face has its own zero, its vacuum level, so a change of binding energy between faces includes that of their potentials, and spectra wouldn't show it as it stands. Members can differ in their site and coverage, and their own records have the known errors."], "members": [{"member": "bare amorphous Al₂O₃", "note": "1s of C in SiMe3Cl, bonded to 3 H and Si; its sort is unchecked against measurements", "r²SCAN": 290.34, "HSE06": 290.38, "PBEsol": 290.32}, {"member": "amorphous Al₂O₃ with 7.2 F per nm²", "note": "1s of C in SiMe3Cl, bonded to 3 H and Si; its sort is unchecked against measurements", "r²SCAN": 290.31, "HSE06": 290.36, "PBEsol": 290.31}, {"member": "amorphous Al₂O₃ with 7.2 OH per nm²", "note": "1s of C in SiMe3Cl (which has no bond to the surface), bonded to 3 H and Si; the mean of 1 at 288.55 and 2 at 289.25 in r²SCAN; its sort is unchecked against measurements", "r²SCAN": 289.02, "HSE06": 289.05, "PBEsol": 289.0}], "agreement": {"margin": 0.1, "all methods": {"on_each_member's_sign": {"agree": 3, "disagree": 0}, "on_each_pair's_order": {"agree": 2, "disagree": 0, "too_close_to_tell": 1}}, "HSE06 against r²SCAN": {"on_each_member's_sign": {"agree": 3, "disagree": 0}, "on_each_pair's_order": {"agree": 2, "disagree": 0, "too_close_to_tell": 1}, "mean_difference": 0.04, "mean_absolute_difference_as_percent_of_the_mean_size": 0.0, "mean_absolute_difference_in_changes_between_members_as_percent_of_their_mean_size": 1.5}, "PBEsol against r²SCAN": {"on_each_member's_sign": {"agree": 3, "disagree": 0}, "on_each_pair's_order": {"agree": 2, "disagree": 0, "too_close_to_tell": 1}, "mean_difference": -0.0133, "mean_absolute_difference_as_percent_of_the_mean_size": 0.0, "mean_absolute_difference_in_changes_between_members_as_percent_of_their_mean_size": 1.5}}}, {"quantity": "shift from free SiMe3Cl's C bonded to 3 H and Si, in eV", "methods_and_checks": ["Plane-wave PAW DFT in VASP 6.6.1, as the difference of total energies with and without a core hole, corrected on a surface for the hole's periodic images. Each functional takes the same structure, which r²SCAN+rVV10 in our DFT code relaxed, mostly from a learned potential's proposal. Each element's binding energies are tied to one measured line, so the functionals' agreement on their size shows little, and it's their changes between members that test them. The runs have a frozen core, and on our test molecules r²SCAN's 2p shifts of Al, Si, P and S were on average 6 to 7% larger than all-electron PySCF's, by up to 0.6 eV, and some metals' were off by as large a share or more. A small shift whose initial- and final-state parts nearly cancel can be off by a larger one. A member with unlike atoms of an element gives the sort that its note names. Unless the quantity names an element, that atom can be of another element from one member to the next, as the one that binds comes first. Outside metals each face has its own zero, its vacuum level, so a change of binding energy between faces includes that of their potentials, and spectra wouldn't show it as it stands. Members can differ in their site and coverage, and their own records have the known errors."], "members": [{"member": "bare amorphous Al₂O₃", "note": "1s of C in SiMe3Cl, bonded to 3 H and Si; counted from free SiMe3Cl's C bonded to 3 H and Si; its sort is unchecked against measurements", "r²SCAN": 0.19, "HSE06": 0.22, "PBEsol": 0.12}, {"member": "amorphous Al₂O₃ with 7.2 F per nm²", "note": "1s of C in SiMe3Cl, bonded to 3 H and Si; counted from free SiMe3Cl's C bonded to 3 H and Si; its sort is unchecked against measurements", "r²SCAN": 0.16, "HSE06": 0.19, "PBEsol": 0.11}, {"member": "amorphous Al₂O₃ with 7.2 OH per nm²", "note": "1s of C in SiMe3Cl (which has no bond to the surface), bonded to 3 H and Si; the mean of 1 at -1.59 and 2 at -0.89 in r²SCAN; counted from free SiMe3Cl's C bonded to 3 H and Si; its sort is unchecked against measurements", "r²SCAN": -1.13, "HSE06": -1.12, "PBEsol": -1.2}], "agreement": {"margin": 0.1, "all methods": {"on_each_member's_sign": {"agree": 3, "disagree": 0}, "on_each_pair's_order": {"agree": 2, "disagree": 0, "too_close_to_tell": 1}}, "HSE06 against r²SCAN": {"on_each_member's_sign": {"agree": 3, "disagree": 0}, "on_each_pair's_order": {"agree": 2, "disagree": 0, "too_close_to_tell": 1}, "mean_difference": 0.0233, "mean_absolute_difference_as_percent_of_the_mean_size": 4.7, "mean_absolute_difference_in_changes_between_members_as_percent_of_their_mean_size": 1.5}, "PBEsol against r²SCAN": {"on_each_member's_sign": {"agree": 3, "disagree": 0}, "on_each_pair's_order": {"agree": 2, "disagree": 0, "too_close_to_tell": 1}, "mean_difference": -0.0633, "mean_absolute_difference_as_percent_of_the_mean_size": 12.8, "mean_absolute_difference_in_changes_between_members_as_percent_of_their_mean_size": 1.5}}}, {"quantity": "shift from the substrate's own line, of a surface atom that the species has changed, in eV", "methods_and_checks": ["Plane-wave PAW DFT in VASP 6.6.1, as the difference of total energies with and without a core hole, corrected on a surface for the hole's periodic images. Each functional takes the same structure, which r²SCAN+rVV10 in our DFT code relaxed, mostly from a learned potential's proposal. Each element's binding energies are tied to one measured line, so the functionals' agreement on their size shows little, and it's their changes between members that test them. The runs have a frozen core, and on our test molecules r²SCAN's 2p shifts of Al, Si, P and S were on average 6 to 7% larger than all-electron PySCF's, by up to 0.6 eV, and some metals' were off by as large a share or more. A small shift whose initial- and final-state parts nearly cancel can be off by a larger one. A member with unlike atoms of an element gives the sort that its note names. Unless the quantity names an element, that atom can be of another element from one member to the next, as the one that binds comes first. Outside metals each face has its own zero, its vacuum level, so a change of binding energy between faces includes that of their potentials, and spectra wouldn't show it as it stands. Members can differ in their site and coverage, and their own records have the known errors."], "members": [{"member": "bare amorphous Al₂O₃", "note": "2p3/2 of surface Al bonded to 3 O, and to Cl of the species; its sort is unchecked against measurements", "r²SCAN": -0.41, "HSE06": -0.38, "PBEsol": -0.35}, {"member": "amorphous Al₂O₃ with 7.2 F per nm²", "note": "2p3/2 of surface Al bonded to F and 4 O, and to Cl of the species; its sort is unchecked against measurements", "r²SCAN": 0.69, "HSE06": 0.67, "PBEsol": 0.6}], "agreement": {"margin": 0.1, "all methods": {"on_each_member's_sign": {"agree": 2, "disagree": 0}, "on_each_pair's_order": {"agree": 1, "disagree": 0}}, "HSE06 against r²SCAN": {"on_each_member's_sign": {"agree": 2, "disagree": 0}, "on_each_pair's_order": {"agree": 1, "disagree": 0}, "mean_difference": 0.005, "mean_absolute_difference_as_percent_of_the_mean_size": 4.5, "mean_absolute_difference_in_changes_between_members_as_percent_of_their_mean_size": 4.5}, "PBEsol against r²SCAN": {"on_each_member's_sign": {"agree": 2, "disagree": 0}, "on_each_pair's_order": {"agree": 1, "disagree": 0}, "mean_difference": -0.015, "mean_absolute_difference_as_percent_of_the_mean_size": 13.6, "mean_absolute_difference_in_changes_between_members_as_percent_of_their_mean_size": 13.6}}}]}